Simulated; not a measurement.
{"formula": "C7H4Cl4FGaO", "space_group": "P2_1/m", "property": "orbital make-up of the electronic states", "method": {"name": "r²SCAN+rVV10, with Löwdin's projections of the states", "program": "our DFT code", "known_error": "In our tests on 61 crystals, our DFT code and VASP agreed within 0.05 eV on a centre and 1 point on a share nine times in ten, but another choice of orbitals often changes a share by 10 to 60% of itself, and typically moves a centre by 0.1 eV, or by 0.3 for an early metal's d and 0.7 for a metal's p."}, "notes": ["Our DFT code projects the states on free atoms' orbitals, made orthogonal by Löwdin's method, and our own script averages over energy, so counts and shares are approximate.", "A shell's centre is the mean energy of the middle 80% of its filled states, over all its element's atoms, and its marks are the means around their 10% and 90% points. Its count includes its share of the bonds, so a formally empty shell has one too.", "What a shell has below the lowest energy that is counted, as in the 2s bands of N, O and F, is left out, so its count can be short.", "Energies are from the valence-band top, and states are counted down to −12 eV, or −17 for Ga 4s. A shell may have gaps between its marks, so its centre is a mean and needn't be a level. Weight in a distant band can pull a mark far out, and the centre too.", "The shares of the highest filled and the lowest empty state are means over any states that are degenerate with them. Those within 0.3 eV can differ, since a flatter band nearby can outweigh that state.", "The rest of the states lies in shells that aren't named, such as most elements' outer s, or in no orbital, as between the atoms.", "The remaining notes are on the crystal's structure and ground state.", "In a crystal of molecules, the gap in r²SCAN+rVV10 was typically 35 to 45% narrower than by G₀W₀ in our tests."], "values": {"filled_shells": {"Ga 4s": {"electrons_per_atom": 0.8, "centre_eV": -8.0, "lower_mark_eV": -14.7, "upper_mark_eV": -4.3}, "Ga 4p": {"electrons_per_atom": 0.9, "centre_eV": -2.88, "lower_mark_eV": -7.0, "upper_mark_eV": -1.3}, "H 1s": {"electrons_per_atom": 0.7, "centre_eV": -5.12, "lower_mark_eV": -9.1, "upper_mark_eV": -2.4}, "C 2p": {"electrons_per_atom": 2.6, "centre_eV": -4.43, "lower_mark_eV": -9.0, "upper_mark_eV": -0.4}, "O 2p": {"electrons_per_atom": 4.5, "centre_eV": -4.55, "lower_mark_eV": -8.3, "upper_mark_eV": -1.5}, "Cl 3p": {"electrons_per_atom": 5.3, "centre_eV": -1.62, "lower_mark_eV": -4.2, "upper_mark_eV": -0.6}, "F 2p": {"electrons_per_atom": 5.3, "centre_eV": -5.26, "lower_mark_eV": -8.6, "upper_mark_eV": -2.4}}, "shares_within_0.3_eV_of_the_valence_band_top_percent": {"C 2p": 71, "Cl 3p": 20, "F 2p": 5, "O 2p": 4, "the rest": 1}, "shares_within_0.3_eV_of_the_conduction_band_bottom_percent": {"C 2p": 72, "O 2p": 15, "Cl 3p": 7, "F 2p": 2, "Ga 4p": 1, "the rest": 3}, "shares_of_the_highest_filled_state_percent": {"C 2p": 76, "Cl 3p": 9, "F 2p": 8, "O 2p": 6, "the rest": 1}, "shares_of_the_lowest_empty_state_percent": {"C 2p": 72, "O 2p": 15, "Cl 3p": 6, "Ga 4p": 2, "F 2p": 2, "the rest": 3}}, "structure": {"cell": {"a": 8.857, "b": 6.897, "c": 9.212, "beta": 98.03}, "sites": [["Ga", "2e", 0.0321, 0.25, 0.3299], ["H", "2e", 0.1549, 0.25, 0.7782], ["H", "2e", 0.2622, 0.25, 0.043], ["H", "2e", 0.6112, 0.25, 0.6635], ["H", "2e", 0.7152, 0.25, 0.9278], ["C", "2e", 0.2769, 0.25, 0.8114], ["C", "2e", 0.3048, 0.25, 0.5533], ["C", "2e", 0.3354, 0.25, 0.9581], ["C", "2e", 0.3753, 0.25, 0.7038], ["C", "2e", 0.4929, 0.25, 0.9947], ["C", "2e", 0.5343, 0.25, 0.7451], ["C", "2e", 0.5936, 0.25, 0.8919], ["O", "2e", 0.1648, 0.25, 0.5184], ["Cl", "2e", 0.4206, 0.25, 0.4168], ["Cl", "2e", 0.814, 0.25, 0.4062], ["Cl", "4f", 0.0868, 0.5064, 0.2164], ["F", "2e", 0.5516, 0.25, 0.1362]], "relaxed_in": "r²SCAN+rVV10", "starting_structure": "a measured one from the Crystallography Open Database"}, "ground_state": {"method": "r²SCAN+rVV10", "program": "our DFT code", "energy_above_hull_meV_per_atom": 194, "magnetic_order": "none"}, "run_times": {"this_property": ["Our DFT code, r²SCAN+rVV10 single point with density of states (36 atoms, 36 k-points, 336-point k-mesh for the density of states): 55 s on 16 vCPUs (AMD EPYC)."]}}